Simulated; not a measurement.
{"formula": "Pd6CuSe2", "space_group": "Fmmm", "property": "relaxed structure and formation energy", "method": {"name": "r²SCAN", "program": "dft", "known_error": "On compounds other than oxides and halides in our tests, it missed measured formation enthalpies by 0.06 eV per atom and volumes by 1.6% on average. Its competing phases and elements may have used any of our builds. Put on one zero, their energies agreed within 0.13 meV per atom in nine of ten, but about one magnetic run in fifty ended in another state."}, "notes": ["A learned potential took the relaxation's first steps, and DFT finished it. No distortion of lower symmetry was looked for, except any that an order of spins or orbitals brings, so the crystal may be unstable against one.", "The hull is built from a list of measured and predicted phases of these elements, in the same method. Most of those were relaxed by a learned potential and then loosely by DFT, which in a few left the potential's cell as it was.", "In our tests the cohesive energies of 22 transition metals missed by 0.4 eV per atom on average, and a compound carries its elements' errors in proportion.", "The states at the Fermi level are averaged over about 0.1 eV.", "A label such as Pd1 counts that element's sites, in the structure's order.", "The formation energy is relative to fcc Pd (ferromagnetic in r²SCAN, unlike the real metal; the moments lower that metal by about 10 meV per Pd atom), fcc Cu and trigonal Se.", "Our list of phases has no other structure of this formula, so none was compared."], "structure": {"cell": {"a": 4.249, "b": 9.555, "c": 13.571}, "sites": [["Pd", "8h", 0, 0.3428, 0], ["Pd", "16m", 0, 0.1561, 0.163], ["Cu", "4a", 0, 0, 0], ["Se", "8i", 0, 0, 0.3516]], "relaxed_in": "r²SCAN", "before_relaxation": {"source": "a calculated one from the Alexandria database", "space_group": "Fmmm", "cell": {"a": 4.346, "b": 9.557, "c": 13.593}, "sites": [["Pd", "8h", 0, 0.3433, 0], ["Pd", "16m", 0, 0.1546, 0.1646], ["Cu", "4a", 0, 0, 0], ["Se", "8i", 0, 0, 0.3483]]}}, "values": {"formation_energy_eV_per_atom": -0.117, "energy_above_hull_meV_per_atom": 98, "cohesive_energy_eV_per_atom": 3.85, "band_gap_eV": 0.0, "states_at_fermi_level_per_eV_per_atom": 0.38, "unenhanced_sommerfeld_coefficient_mJ_per_K2_per_mol_of_atoms": 0.89, "density_g_per_cm3": 10.37, "volume_Å3_per_atom": 15.31, "magnetic_order": "none", "dimensions_of_bonding": 3, "is_polar": false, "nearest_neighbours_Å": {"Pd–Se": 2.51, "Pd–Cu": 2.6}, "neighbours": {"Pd1": "2 Se at 2.51 Å, 2 Cu at 2.60 Å and 9 Pd at 2.77 to 3.07 Å", "Pd2": "3 Se (2 at 2.60 and 1 at 2.96 Å), 1 Cu at 2.67 Å and 9 Pd at 2.78 to 3.18 Å [1 more Se at 3.29 Å]", "Cu": "8 Pd (4 at 2.60 and 4 at 2.67 Å) and 4 Se at 2.93 Å", "Se": "8 Pd (2 at 2.51, 4 at 2.60 and 2 at 2.96 Å) and 2 Cu at 2.93 Å"}, "lowest_mixture_of_other_formulas": [{"formula": "Pd7Se4", "space_group": "P2_12_12", "share_of_atoms": 0.407, "formation_energy_eV_per_atom": -0.302, "structure_is_from": "the Materials Project"}, {"formula": "Pd4Se", "space_group": "P-42_1c", "share_of_atoms": 0.37, "formation_energy_eV_per_atom": -0.174, "structure_is_from": "the Materials Project"}, {"formula": "PdCu", "space_group": "Pm-3m", "share_of_atoms": 0.222, "formation_energy_eV_per_atom": -0.124, "structure_is_from": "the Materials Project"}], "energy_above_that_mixture_meV_per_atom": 98}, "notes_on_the_results": {"notes": ["Through its 2 Se, Pd1 shares edges with 1 Pd and 2 Cu, and corners with 12 Pd (Pd–Se–Pd 74 to 174°). Through its 3 Se, Pd2 shares a face with 1 Pd, edges with 4 Pd and 1 Cu, and corners with 10 Pd (Pd–Se–Pd 74 to 174°) and 4 Cu. Through its 4 Se, Cu shares edges with 8 Pd and 2 Cu, and corners with 16 Pd.", "No lower state came from starting with parallel spins."]}, "run_times": {"relaxation_and_ground_state": ["The learned potential PET-MAD, first guess at the structure, which DFT may not use (9 atoms): 9 s on 4 vCPUs (AMD EPYC).", "r²SCAN single point, 5 runs (9 atoms): from 7 s (81 k-points, spin-polarised) to 25 s (240 k-points, spin-polarised, light settings) on 4 vCPUs (Intel Xeon), summing to 72 s.", "r²SCAN relaxation (9 atoms, 324 k-points, 6 steps): 16 s on 16 vCPUs (Intel Xeon).", "r²SCAN single point with band energies (9 atoms, 324 k-points, bands at 313 k-points): 20 s on 16 vCPUs (Intel Xeon).", "Together these used 15 vCPU-minutes."]}}